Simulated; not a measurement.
{"formula": "Na3Tl3RuO8", "space_group": "C2/m", "property": "relaxed structure and formation energy", "method": {"name": "r²SCAN", "program": "our DFT code", "known_error": "On oxides and halides in our tests, it missed measured formation enthalpies by 0.07 eV per atom and volumes by 1% on average. Its competing phases and elements may have used any of our builds. Put on one zero, their energies agreed within 0.13 meV per atom in nine of ten, but about one magnetic run in fifty ended in another state."}, "notes": ["A learned potential took the relaxation's first steps, and DFT finished it. No distortion of lower symmetry was looked for, except any that an order of spins or orbitals brings, so the crystal may be unstable against one.", "The values with spin–orbit coupling rest on a further run, with no atom moved and the spins started along c. All the others leave it out. In our tests on six compounds, our DFT code and VASP differed by 0.01 eV per atom on average in the coupling's effect on the formation energy.", "The hull is built from a list of measured and predicted phases of these elements, in the same method. Most of those were relaxed by a learned potential and then loosely by DFT, which in a few left the potential's cell as it was.", "In our tests the cohesive energies of 22 transition metals missed by 0.4 eV per atom on average, and a compound carries its elements' errors in proportion.", "Without spin–orbit coupling, which lowers free atoms of Tl, Pb, Bi and Po, the cohesive energy is too high.", "A label such as Na1 counts that element's sites, in the structure's order.", "The formation energy is relative to bcc Na, hcp Tl, hcp Ru and O₂ molecules.", "Our list of phases has no other structure of this formula, so none was compared.", "Without a U, r²SCAN can turn an insulating oxide or halide with moments into a metal.", "The magnetic orders were compared without spin–orbit coupling, which is strong on Ru, and can change which is lowest.", "r²SCAN can give a metal moments that are too large, or that the real one lacks, and can choose the wrong order."], "caution": "Some of these results are doubtful; see the notes after them.", "values": {"formation_energy_eV_per_atom": -1.202, "energy_above_hull_meV_per_atom": 21, "cohesive_energy_eV_per_atom": 3.77, "band_gap_eV": 0.0, "states_at_fermi_level_per_eV_per_atom": 0.06, "unenhanced_sommerfeld_coefficient_mJ_per_K2_per_mol_of_atoms": 0.15, "density_g_per_cm3": 7.2, "volume_Å3_per_atom": 14.01, "magnetic_order": "ferromagnetic", "kind_of_order_is_decided_in_this_method": false, "net_moment_μB_per_formula_unit": 2.0, "formation_energy_with_spin_orbit_eV_per_atom": -1.182, "band_gap_with_spin_orbit_eV": 0.0, "states_at_fermi_level_with_spin_orbit_per_eV_per_atom": 0.06, "dimensions_of_bonding": 3, "is_polar": false, "nearest_neighbours_Å": {"Ru–O": 1.97, "Tl–O": 2.18, "Na–O": 2.4}, "neighbours": {"Na1, Na2 and Na3": "6 O at 2.40 to 2.49 Å [NaO₆ octahedron, angles 71 to 109°]", "Tl1 and Tl2": "6 O at 2.31 to 2.36 Å [TlO₆ octahedron, angles 71 to 109°]", "Tl3": "6 O at 2.18 to 2.40 Å [TlO₆ octahedron, angles 71 to 109°]", "Ru": "6 O (3 at 1.97, 2 at 1.99 and 1 at 2.01 Å) [RuO₆ octahedron, angles 86 to 93°]", "O1 and O4": "3 Tl at 2.18 to 2.35 Å and 3 Na at 2.40 to 2.49 Å", "O2, O3, O5 and O6": "1 Ru at 1.97 to 2.01 Å, 2 Tl at 2.31 to 2.40 Å and 2 Na at 2.41 to 2.45 Å"}, "shortest_distances_of_other_pairs_Å": {"Na–Tl": 3.31, "Na–Na": 3.32, "Tl–Tl": 3.32, "Na–Ru": 3.33, "Tl–Ru": 3.33}, "lowest_mixture_of_other_formulas": [{"formula": "NaTlO2", "space_group": "R-3m", "share_of_atoms": 0.6, "formation_energy_eV_per_atom": -1.212, "structure_is_from": "the Materials Project"}, {"formula": "Tl3Ru3O10", "space_group": "I4_1/amd", "share_of_atoms": 0.267, "formation_energy_eV_per_atom": -1.059, "structure_is_by_analogy": true}, {"formula": "Na3RuO4", "space_group": "C2/m", "share_of_atoms": 0.133, "formation_energy_eV_per_atom": -1.598, "structure_is_from": "the Materials Project"}], "energy_above_that_mixture_meV_per_atom": 21}, "structure": {"cell": {"a": 11.487, "b": 6.725, "c": 11.493, "beta": 108.76}, "sites": [["Na", "2a", 0, 0, 0], ["Na", "2d", 0, 0.5, 0.5], ["Na", "8j", 0.0005, 0.2495, 0.2512], ["Tl", "4e", 0.25, 0.25, 0], ["Tl", "4f", 0.25, 0.25, 0.5], ["Tl", "4i", 0.2483, 0, 0.749], ["Ru", "4i", 0.2501, 0, 0.25], ["O", "4i", 0.1353, 0, 0.8696], ["O", "4i", 0.1501, 0, 0.3644], ["O", "4i", 0.3507, 0, 0.1399], ["O", "4i", 0.3627, 0, 0.6287], ["O", "8j", 0.1492, 0.2102, 0.1455], ["O", "8j", 0.1488, 0.2883, 0.6431]], "relaxed_in": "r²SCAN", "before_relaxation": {"source": "a calculated one from the Alexandria database", "space_group": "R-3m", "cell": {"a": 6.776, "c": 16.642}, "sites": [["Na", "9d", 0.5, 0, 0.5], ["Tl", "9e", 0.5, 0, 0], ["Ru", "3a", 0, 0, 0], ["O", "6c", 0, 0, 0.2577], ["O", "18h", 0.1422, 0.8578, 0.0667]]}}, "notes_on_the_results": {"notes": ["The states at the Fermi level are averaged over about 0.1 eV. Its bands overlap so little that this average may be what gives it most of them, so they and the Sommerfeld coefficient are only rough.", "The crystal's relaxation began in space group R-3m with 15 atoms in the primitive cell, and didn't keep that symmetry.", "Through its 6 O, each Na shares edges with 4 Na, 4 Tl and 2 Ru, and corners with 6 Tl. Through its 6 O, each Tl shares edges with 4 Na, 4 Tl and 2 Ru, and corners with 6 Na. Through its 6 O, Ru shares edges with 6 Na and 6 Tl.", "The magnetic order is undecided, since an order that lay near or below parallel spins in rougher runs has no final run on this structure.", "Any gap is under 0.05 eV, as the valence and conduction bands touch or nearly do.", "With spin–orbit coupling it has no gap, as the valence and conduction bands, of both spins together, touch. Without it there is none, as they overlap by at least 0.02 eV."]}, "run_times": {"relaxation_and_ground_state": ["The learned potential PET-MAD, first guess at the structure, which DFT may not use (15 atoms): 14 s on 4 vCPUs (Intel Xeon).", "Our DFT code, r²SCAN single point, 8 runs (15 atoms): from 8 s (108 k-points, light settings) to 24 s (4×4×4 k-mesh, spin-polarised, light settings) on 4 vCPUs (Intel Xeon), summing to 2.1 min.", "Our DFT code, r²SCAN single point, 11 runs (spin-polarised): from 9 s (30 atoms, 49 k-points, light settings) to 2.9 min (60 atoms, 128 k-points) on 16 vCPUs, summing to 9.0 min.", "Our DFT code, r²SCAN relaxation, 4 runs (spin-polarised): from 10 s (15 atoms, 6×6×6 k-mesh, 4 steps) to 5.3 min (60 atoms, 120 k-points, 2 steps) on 16 vCPUs, summing to 12 min.", "Our DFT code, r²SCAN single point with band energies, 4 runs (30 atoms, 240 k-points, spin-polarised): from 67 s (bands at 162 k-points) to 3.7 min (bands at 42 k-points) on 16 vCPUs, summing to 8.8 min.", "Our DFT code, r²SCAN single point with density of states (30 atoms, 63 k-points, 504-point k-mesh for the density of states, spin-polarised): 2.2 min on 16 vCPUs (Intel Xeon).", "Our DFT code, r²SCAN+SOC single point with density of states (30 atoms, 63 k-points, 504-point k-mesh for the density of states): 26 min on 16 vCPUs (Intel Xeon).", "Our DFT code, r²SCAN+SOC single point with band energies (30 atoms, 63 k-points, bands at 18 k-points): 82 s on 16 vCPUs (Intel Xeon).", "Together these used 16 vCPU-hours."]}}